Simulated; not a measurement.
{"material": "amorphous SiO₂/largely crystalline HfO₂ with an oxide layer of Gd", "family": "dipole layers between amorphous silica and largely crystalline hafnia", "design": {"dopant": "Gd", "codopant": null, "share": 50}, "added_cations_1e14_per_cm2": {"Gd": 7.26}, "method": "Learned potentials made this structure. NEP89 quenched the two films, and PET-MAD relaxed them, and then, with every mass set to 25 u, melted the middle of the stack at 5000 K, held it at 3200 K for 4.5 ps, cooled it to 1400 K in 9 ps and then to 100 K, and relaxed it. r²SCAN in VASP at 420 eV (PAW, Γ point, dipole correction) then relaxed it for up to 12 steps, towards 0.12 eV/Å. Atoms tagged 0 stayed where the potentials put them, and those tagged 2 moved as one body. A threshold shift is the vacuum step of a blank, which is the same stack with a layer of HfO₂, less this stack's. The learned potential is poor for open 4f shells, so it melted Y in place of Gd, and only the DFT relaxation tells the two apart. There Gd is trivalent, with its 4f electrons held in the core, so their levels are left out of the gap. Our DFT code has no PAW file of Eu, Gd or Yb with 4f in the core, so VASP calculated these cells. The undoped ones are our DFT code's.", "check_against_measurements": "This method missed its check: for six elements, differences between mean shifts were 0.32 V off, where 0.25 was allowed and predicting no change gives 0.44. That supports a large change's direction, and not its size. The other quantities are unchecked. Measured with Gd alone, in other stacks: about −0.35 V from a cap of unknown dose, though +0.11 V without the gate's silicon overlayer (Caraveo-Frescas et al., Applied Physics Letters, 2012).", "limits": "There is no silicon channel, gate metal or fixed charge, and the layer was put at the interface by hand. The potentials have no explicit long-range electrostatics. PET-MAD's energies favour large dipoles more than r²SCAN's do, so it probably exaggerates differences between layers. The slab's free faces can set its gap. The melt's height is fixed by an assumed volume for each oxide, which the added thickness mostly repeats.", "note": "This is one small glass. Its step scatters from glass to glass by 0.6 to 1.2 V, depending on the layer, so only the mean of many is a prediction. A state's shares are of its weight inside VASP's PAW spheres, and another division would give other shares.", "zero_of_the_shifts": "The blank only adds HfO₂ to HfO₂, which should shift nothing, yet its vacuum step lies 0.26 ± 0.05 V from that of the stack with no layer, for an unknown cause. So the zero of these shifts is unsure by about that much, and those from the blank were mostly more negative than the measured ones.", "threshold_shift_of_all_cells_V": {"mean": -0.396, "standard_error": 0.07, "cells": 127, "mean_from_the_stack_with_no_layer": -0.132}, "r2SCAN": {"vacuum_step_hafnia_less_silica_eV": -0.74, "slab_gap_eV": 4.326, "highest_filled_state_shares": {"O": 0.88, "Si": 0.0, "Hf": 0.03, "Gd": 0.09}, "lowest_empty_state_shares": {"O": 0.14, "Si": 0.0, "Hf": 0.86, "Gd": 0.0}, "threshold_shift_V": -0.648, "largest_force_left_eV_per_angstrom": 0.144, "dopants": {"Gd": {"effective_coordination_number": 6.04, "oxygen_bond_angstrom": 2.323, "share_of_its_oxygens_on_Si": 0.39, "share_of_its_oxygens_on_Hf": 0.67}}, "Si_O_Si_bridges": 43, "oxygens_on_one_Si": 10, "O_O_bonds": 0}, "structure_from_the_learned_potentials": {"cell_angstrom": [10.5, 10.5, 29.0], "elements": "O O O Si O O Si Si O O O O O O Si O O Si Si O O O Si O O Si Si Si Si O O O Si Si O O O O O O O O O Si O Si O O O O O O Si Si Si O Si O Si O Si O O Si O Si Si O O O O O O O Hf O O O Hf O O O Hf O O O O Hf Hf Hf O Hf Hf Hf O Hf Hf O Hf O Hf Hf O O O Hf Hf O O O O O Hf O O O Hf O O O Hf Hf O Hf O Hf Hf O O O O O O O O O Hf O O O O O O O O O O Gd O O Gd O O O Gd Gd O O Gd Gd O Gd Gd O", "tags": "00101011101100111000011000001111010101111000110011001100011111110000110021212221121112122211212111211121221221111212221222212111111222112222121211111111111111111111", "positions_angstrom": [[1.993, 1.491, 8.916], [4.124, 2.274, 7.52], [2.496, 7.771, 12.326], [9.264, 4.665, 5.995], [8.98, 9.232, 10.236], [5.684, 2.677, 5.488], [4.743, 9.654, 9.583], [3.618, 3.711, 11.249], [7.736, 0.943, 10.251], [8.797, 4.752, 7.55], [7.859, 7.711, 11.914], [0.841, 5.819, 9.886], [2.145, 7.383, 7.98], [10.11, 0.345, 8.672], [6.391, 4.911, 10.896], [2.247, 10.305, 11.542], [3.524, 3.609, 9.677], [0.971, 0.713, 7.909], [4.201, 2.12, 5.914], [4.209, 0.537, 5.552], [8.827, 8.846, 6.005], [3.357, 2.294, 12.015], [8.636, 10.456, 9.27], [0.707, 1.694, 6.626], [6.186, 9.282, 5.984], [2.077, 8.446, 6.747], [9.853, 7.606, 6.315], [4.667, 9.713, 6.372], [3.602, 0.632, 11.866], [0.105, 2.677, 14.765], [7.796, 4.578, 11.66], [6.645, 4.568, 9.318], [0.854, 7.152, 8.944], [9.022, 3.555, 11.257], [7.365, 2.613, 7.619], [5.174, 4.038, 11.598], [4.688, 10.034, 7.961], [3.542, 8.659, 10.002], [2.149, 9.01, 14.674], [1.016, 8.319, 10.086], [5.533, 8.338, 12.872], [10.065, 7.369, 7.941], [2.804, 2.816, 5.341], [7.881, 3.848, 8.536], [4.555, 0.497, 10.526], [7.664, 1.157, 11.885], [1.689, 9.894, 7.352], [1.978, 3.761, 7.618], [0.522, 6.052, 12.78], [5.839, 6.401, 11.042], [3.549, 8.567, 6.072], [7.71, 10.076, 8.008], [2.274, 8.73, 11.043], [0.954, 5.304, 11.427], [2.926, 2.761, 8.487], [8.186, 3.61, 5.322], [1.425, 3.113, 6.232], [6.067, 8.889, 10.208], [8.889, 8.954, 11.816], [8.023, 10.192, 12.561], [6.277, 7.89, 11.513], [8.841, 2.238, 12.167], [6.395, 1.591, 12.768], [1.344, 2.335, 15.73], [9.304, 6.249, 5.578], [7.235, 2.443, 5.997], [7.643, 9.903, 6.398], [7.726, 0.898, 5.706], [8.894, 3.303, 9.668], [2.486, 4.75, 11.78], [0.268, 4.088, 5.662], [0.856, 7.983, 5.763], [8.419, 4.817, 23.625], [9.539, 8.256, 20.045], [1.874, 3.064, 23.249], [9.823, 5.014, 16.026], [8.416, 1.317, 23.621], [0.403, 10.065, 21.864], [9.789, 8.314, 22.151], [2.644, 2.124, 14.76], [3.963, 4.763, 14.266], [0.401, 3.066, 21.862], [5.412, 8.378, 17.736], [6.656, 10.014, 17.796], [2.173, 4.572, 19.223], [3.126, 10.072, 21.666], [4.076, 8.351, 19.875], [1.875, 10.065, 23.252], [1.875, 6.563, 23.245], [7.126, 6.564, 23.253], [7.524, 1.196, 15.692], [3.53, 3.081, 19.458], [4.541, 8.317, 22.148], [3.2, 10.252, 19.544], [3.169, 8.317, 23.618], [7.927, 10.099, 19.484], [8.046, 6.578, 19.573], [6.914, 8.259, 19.567], [7.122, 3.064, 23.25], [9.316, 6.732, 17.921], [8.3, 3.139, 19.41], [0.31, 1.088, 18.482], [0.726, 1.316, 23.678], [9.529, 7.779, 15.069], [3.17, 4.814, 23.616], [9.789, 1.315, 22.15], [8.458, 6.416, 16.003], [5.978, 8.318, 23.678], [5.651, 3.064, 21.86], [1.489, 6.972, 18.528], [9.544, 1.297, 20.059], [4.42, 1.272, 20.078], [6.233, 1.451, 17.296], [3.128, 6.566, 21.662], [7.069, 4.896, 19.274], [5.654, 6.566, 21.863], [4.536, 1.314, 22.15], [0.728, 4.818, 23.675], [7.354, 3.147, 17.498], [8.377, 10.065, 21.667], [7.124, 10.065, 23.25], [9.787, 4.815, 22.15], [8.42, 8.315, 23.623], [0.716, 7.827, 13.96], [0.728, 8.312, 23.676], [3.198, 6.371, 19.481], [0.057, 8.336, 18.395], [5.056, 1.217, 15.612], [4.484, 4.838, 20.06], [3.963, 9.98, 17.737], [7.098, 1.435, 19.358], [8.376, 6.565, 21.667], [0.404, 6.564, 21.856], [5.977, 4.815, 23.675], [0.04, 3.973, 11.51], [2.053, 1.65, 19.245], [4.54, 4.815, 22.146], [5.975, 1.314, 23.676], [3.122, 3.06, 21.663], [3.168, 1.316, 23.626], [7.186, 4.897, 15.472], [8.373, 3.068, 21.666], [1.335, 9.751, 18.96], [5.656, 10.066, 21.857], [4.341, 6.568, 17.85], [4.715, 2.944, 17.827], [6.866, 6.965, 17.224], [3.848, 7.387, 14.168], [1.698, 3.702, 16.534], [10.289, 8.863, 12.515], [0.437, 4.902, 17.987], [1.212, 0.963, 16.592], [1.949, 6.543, 15.015], [9.55, 4.834, 19.951], [4.667, 2.724, 14.011], [8.645, 3.112, 15.664], [5.018, 8.716, 15.652], [4.199, 0.281, 13.325], [1.759, 4.618, 14.36], [3.186, 0.014, 15.679], [9.839, 2.841, 17.975], [6.258, 10.247, 14.288], [5.836, 4.888, 17.382], [9.405, 10.043, 18.049]]}, "structure_after_r2SCAN": {"cell_angstrom": [10.5, 10.5, 29.0], "elements": "O O O Si O O Si Si O O O O O O Si O O Si Si O O O Si O O Si Si Si Si O O O Si Si O O O O O O O O O Si O Si O O O O O O Si Si Si O Si O Si O Si O O Si O Si Si O O O O O O O Hf O O O Hf O O O Hf O O O O Hf Hf Hf O Hf Hf Hf O Hf Hf O Hf O Hf Hf O O O Hf Hf O O O O O Hf O O O Hf O O O Hf Hf O Hf O Hf Hf O O O O O O O O O Hf O O O O O O O O O O Gd O O Gd O O O Gd Gd O O Gd Gd O Gd Gd O", "tags": "00101011101100111000011000001111010101111000110011001100011111110000110021212221121112122211212111211121221221111212221222212111111222112222121211111111111111111111", "positions_angstrom": [[1.993, 1.491, 8.916], [4.124, 2.274, 7.52], [2.5, 7.725, 12.285], [9.264, 4.665, 5.995], [8.99, 9.204, 10.197], [5.684, 2.677, 5.488], [4.764, 9.638, 9.566], [3.636, 3.71, 11.218], [7.768, 0.953, 10.217], [8.797, 4.752, 7.55], [7.886, 7.702, 11.887], [0.828, 5.787, 9.819], [2.145, 7.383, 7.98], [10.11, 0.345, 8.672], [6.409, 4.902, 10.88], [2.27, 10.29, 11.51], [3.557, 3.624, 9.646], [0.971, 0.713, 7.909], [4.201, 2.12, 5.914], [4.209, 0.537, 5.552], [8.827, 8.846, 6.005], [3.388, 2.28, 11.945], [8.646, 10.445, 9.255], [0.707, 1.694, 6.626], [6.186, 9.282, 5.984], [2.077, 8.446, 6.747], [9.853, 7.606, 6.315], [4.667, 9.713, 6.372], [3.631, 0.62, 11.824], [0.191, 2.602, 14.476], [7.82, 4.574, 11.638], [6.642, 4.548, 9.306], [0.854, 7.152, 8.944], [9.05, 3.548, 11.239], [7.365, 2.613, 7.619], [5.189, 4.042, 11.584], [4.688, 10.034, 7.961], [3.567, 8.636, 9.983], [2.253, 8.896, 14.615], [1.026, 8.302, 10.086], [5.538, 8.298, 12.797], [10.065, 7.369, 7.941], [2.804, 2.816, 5.341], [7.881, 3.848, 8.536], [4.575, 0.489, 10.479], [7.696, 1.16, 11.84], [1.689, 9.894, 7.352], [1.978, 3.761, 7.618], [0.49, 6.091, 12.667], [5.868, 6.391, 10.979], [3.549, 8.567, 6.072], [7.71, 10.076, 8.008], [2.302, 8.712, 11.027], [0.957, 5.303, 11.357], [2.926, 2.761, 8.487], [8.186, 3.61, 5.322], [1.425, 3.113, 6.232], [6.099, 8.875, 10.161], [8.923, 8.943, 11.779], [8.06, 10.193, 12.495], [6.302, 7.871, 11.46], [8.877, 2.234, 12.154], [6.428, 1.623, 12.684], [1.412, 2.22, 15.436], [9.304, 6.249, 5.578], [7.235, 2.443, 5.997], [7.643, 9.903, 6.398], [7.726, 0.898, 5.706], [8.911, 3.303, 9.653], [2.485, 4.742, 11.716], [0.268, 4.088, 5.662], [0.856, 7.983, 5.763], [8.62, 4.728, 23.273], [9.719, 8.182, 19.666], [2.076, 2.975, 22.897], [9.912, 4.95, 15.655], [8.617, 1.228, 23.269], [0.604, 9.976, 21.512], [9.99, 8.225, 21.799], [2.748, 2.044, 14.53], [3.967, 4.825, 14.161], [0.602, 2.977, 21.51], [5.551, 8.309, 17.624], [6.838, 9.886, 17.556], [2.318, 4.504, 18.943], [3.327, 9.983, 21.314], [4.257, 8.274, 19.528], [2.076, 9.976, 22.9], [2.076, 6.474, 22.893], [7.327, 6.475, 22.901], [7.642, 1.05, 15.556], [3.63, 2.986, 19.162], [4.742, 8.228, 21.796], [3.295, 10.196, 19.244], [3.37, 8.228, 23.266], [8.12, 9.984, 19.194], [8.204, 6.514, 19.244], [7.066, 8.191, 19.383], [7.323, 2.975, 22.898], [9.489, 6.592, 17.627], [8.459, 3.044, 19.12], [0.424, 0.984, 18.149], [0.927, 1.226, 23.326], [9.631, 7.804, 15.052], [3.37, 4.725, 23.264], [9.99, 1.226, 21.798], [8.546, 6.331, 15.784], [6.179, 8.229, 23.326], [5.852, 2.974, 21.508], [1.616, 6.918, 18.288], [9.735, 1.198, 19.742], [4.555, 1.196, 19.754], [6.353, 1.333, 17.138], [3.329, 6.477, 21.31], [7.268, 4.788, 19.087], [5.855, 6.477, 21.511], [4.738, 1.225, 21.798], [0.929, 4.728, 23.323], [7.44, 3.047, 17.272], [8.578, 9.976, 21.315], [7.325, 9.976, 22.898], [9.988, 4.726, 21.798], [8.62, 8.226, 23.271], [0.794, 7.81, 13.878], [0.929, 8.223, 23.324], [3.316, 6.29, 19.163], [0.191, 8.25, 17.959], [5.193, 1.182, 15.448], [4.651, 4.751, 19.685], [4.22, 10.003, 17.533], [7.287, 1.32, 19.116], [8.577, 6.476, 21.315], [0.605, 6.475, 21.504], [6.178, 4.726, 23.323], [0.069, 3.957, 11.49], [2.183, 1.542, 18.912], [4.741, 4.726, 21.794], [6.176, 1.225, 23.324], [3.323, 2.971, 21.311], [3.369, 1.227, 23.274], [7.215, 4.851, 15.26], [8.574, 2.979, 21.314], [1.489, 9.651, 18.531], [5.856, 9.977, 21.505], [4.432, 6.525, 17.529], [4.806, 2.827, 17.558], [7.061, 6.849, 17.183], [3.936, 7.22, 14.164], [1.767, 3.548, 16.302], [10.312, 8.879, 12.494], [0.559, 4.824, 17.704], [1.263, 0.843, 16.267], [1.877, 6.48, 14.98], [9.741, 4.712, 19.637], [4.787, 2.767, 13.946], [8.688, 2.998, 15.371], [5.182, 8.593, 15.547], [4.273, 0.225, 13.239], [1.701, 4.581, 14.195], [3.303, -0.025, 15.504], [9.934, 2.724, 17.647], [6.351, 10.145, 14.214], [5.934, 4.792, 17.263], [9.546, 9.965, 17.725]]}, "run_times": ["melt and quench of 2 cells with the learned potential PET-MAD, 64 runs (164 atoms): 2,354 to 4,982 s each on 4 vCPUs (AMD EPYC, Intel Xeon).", "r²SCAN relaxation in VASP, 128 runs (164 atoms): 1,077 to 14,718 s each on 16 vCPUs (AMD EPYC, Intel Xeon).", "HSE06 single point in VASP, 4 runs (164 atoms): 1,086 to 1,858 s each on 16 vCPUs (AMD EPYC)."]}